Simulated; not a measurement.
{"formula": "ErCd3", "space_group": "Cmcm", "property": "dilute substitutional solute", "of": {"solute": "Al"}, "method": {"name": "r²SCAN supercell, relaxed in a fixed cell and corrected for its strain", "program": "our DFT code", "known_error": "In pure non-magnetic metals, plain r²SCAN missed 22 measured heats of solution by 0.13 eV on average and up to 0.5, 32 changes of volume by 0.6 Å³ and up to 3.8, with transition metals' the worst, and 18 bindings with a vacancy by 0.07 eV and up to 0.2, and all three heats at saturation were 0.3 to 0.7 eV too high; no compound was checked."}, "notes": ["One atom of Al took the place of one of Cd or Er in a supercell of 48 atoms that repeats every 9.6 Å, and the atoms were relaxed in the fixed cell. Each of three unlike sites was calculated.", "No site between the atoms was calculated. Each cell was relaxed again after the Al had been pushed 0.3 Å off its place, so that no symmetry could hold it. That gained no more than 0.02 eV. A lower form may still have been missed. Zero-point motion and the entropy of vibrations are left out. The 4f electrons of Er are held in the core, so their moments are left out, and their number can't change.", "An element's sites are numbered in the order in which the structure lists them.", "The remaining notes are on the crystal's structure and ground state.", "Er is calculated as trivalent, with its 4f electrons held in the core, so their moment and levels are left out. Its PAW file is pslibrary's, regenerated with an added f projector that was set by agreement with VASP."], "values": {"replaces": "Cd", "site": ["Cd", "8g", 0.215, 0.4053, 0.25], "heat_of_solution_from_its_element_eV": -0.14, "chemical_potential_of_the_replaced_atom_for_that_heat_from_its_element_eV": -0.17, "heat_of_solution_at_saturation_eV": 0.29, "change_of_volume_Å3_per_solute_atom": -5.0}, "structure": {"cell": {"a": 7.085, "b": 10.733, "c": 4.796}, "sites": [["Er", "4c", 0, 0.1338, 0.25], ["Cd", "4c", 0, 0.6763, 0.25], ["Cd", "8g", 0.215, 0.4053, 0.25]], "relaxed_in": "r²SCAN", "starting_structure": "a calculated one from the Materials Project"}, "ground_state": {"method": "r²SCAN", "program": "our DFT code", "energy_above_hull_meV_per_atom": 0, "magnetic_order_without_4f_moments": "none"}, "notes_on_the_results": {"notes": ["Its heat of solution on Cd2 is −0.14 eV, counted from fcc Al (space group Fm-3m), so dissolving it gives off heat. That is for the growth of the host that favours the solute most, with a chemical potential, counted from the element at 0 K, of −0.17 eV for Cd, in equilibrium with solid ErCd₂ from the Materials Project. The heat would be −0.03 eV on Cd1 and 0.87 eV on Er, in the growth that favours each. So those differences needn't be site preferences. The Al prefers the site of Cd2 to that of Er by 1.45 eV where the host is grown poorest in Cd, and the site of Cd2 to that of Er by 0.87 eV where it is poorest in Er. At saturation the heat on Cd2 is 0.29 eV, with chemical potentials, counted from the elements at 0 K, of −0.29 eV for Al and −0.03 eV for Cd, in equilibrium with solid ErCd₅ (structure by analogy) and solid ErAl₂ from the Materials Project. That heat depends on how stable solid ErCd₅ really is, for which only a predicted structure was used. The higher the heat at saturation, the less dissolves.", "With the Al on Cd2, relaxing moves the nearest atoms: 7 Cd by 0.03 Å inwards on average; 4 Er by 0.06 Å inwards. The Al stays on the site, and as nearest neighbours has 7 Cd at 2.93 to 3.25 Å and 4 Er at 3.12 to 3.23 Å. By the cell's stress and the host's bulk modulus, each atom of Al would shrink the crystal by 5.0 Å³, or 22% of a mean atom's volume. This state has no moments, and no run started with one on the solute.", "On Cd1 the Al would change the volume by −4.7 Å³, and has 8 Cd at 2.93 to 3.24 Å and 2 Er at 3.11 Å. On Er it would change the volume by −4.6 Å³, and has 12 Cd at 2.87 to 3.79 Å and 2 Er at 3.39 Å."]}, "run_times": {"this_property": ["Choice of a supercell: 3 s on 16 vCPUs (AMD EPYC).", "Our DFT code, r²SCAN single point, 2 runs (8 atoms, 768 k-points): 26 to 52 s each on 4 vCPUs.", "Our DFT code, r²SCAN single point, 4 runs: from 11 s (8 atoms, 768 k-points) to 6.2 min (48 atoms, 128 k-points) on 16 vCPUs (Intel Xeon), summing to 13 min.", "Our DFT code, r²SCAN relaxation in a fixed cell, 9 runs (48 atoms, 16 k-points): from 37 s (4 steps) to 2.1 min (5 steps) on 16 vCPUs, summing to 11 min.", "Together these used 6.4 vCPU-hours.", "Its runs, timed or not, include those on the perfect crystal, but not any shared ones behind its elements' energies and its competing phases."]}}